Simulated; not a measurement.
{"formula": "Ag2CdGeTeSe3", "space_group": "Cm", "property": "surface energy and band edges", "of": {"face": "(1 1 1)", "terminations": ["half a plane of Ag, with Se at 0.72 Å beneath it as cut", "half a plane of Ag, with Se at 0.37 Å and Cd at 0.61 Å beneath it as cut"]}, "method": {"name": "r²SCAN+rVV10 on a slab", "program": "dft"}, "notes": ["The cut leaves half of one plane on each side, and a face that ends in a whole plane can have very different values.", "The cut breaks 5.4 Ag–Se (2.60 to 2.64 Å), 1.6 Cd–Se (2.69 Å), 1.6 Ge–Te (2.59 Å) and 0.8 Ag–Te (2.77 Å) bonds per nm², for the two new faces together.", "The slab's two sides differ, so its energy and stress are their means, and any pair of numbers is in the order of the terminations.", "The slab is bare and stoichiometric. A learned potential (PET-OMat) chose its cut.", "The values leave out spin–orbit coupling.", "The remaining notes are on the crystal's structure and ground state.", "r²SCAN+rVV10 puts Cu's and Ag's filled d levels too high, so such a compound's gap is typically 0.6 to 1.1 eV too narrow, and can close."], "caution": "Some of these results are doubtful; see the notes after them.", "structure": {"cell": {"a": 8.529, "b": 8.358, "c": 7.38, "beta": 124.12}, "sites": [["Ag", "4b", 0, 0.2287, 0], ["Cd", "2a", 0.4705, 0, 0.4801], ["Ge", "2a", 0.9653, 0, 0.4816], ["Te", "2a", 0.3313, 0, 0.7476], ["Se", "2a", 0.8499, 0, 0.7087], ["Se", "4b", 0.3644, 0.2721, 0.2451]], "relaxed_in": "r²SCAN+rVV10", "starting_structure": "a calculated one from the Open Quantum Materials Database", "slab": {"atoms": 96, "thickness_A": 20.3, "surface_cell": {"a": 11.15, "b": 11.94, "gamma": 105.0}}}, "values": {"mean_surface_energy_J_per_m2": null, "ionisation_energy_eV": null, "electron_affinity_eV": null}, "ground_state": {"method": "r²SCAN+rVV10", "program": "dft", "energy_above_hull_meV_per_atom": 40, "magnetic_order": "none"}, "notes_on_the_results": {"notes": ["As cut, the slab seems to have an electric field inside, from a polar cut or from charge that passes between its sides, and it wasn't relaxed. Another termination of this face needn't have one. Such a field tilts a slab's levels, and makes its energy depend on its thickness. So its figures are unreliable, and none is given as a value."], "on_the_method": {"known_error": "None applies, since it gives no value."}}, "run_times": {"this_property": ["The learned potential PET-OMat, first guess at the structure, which DFT may not use (8 atoms): 13 s on 4 vCPUs (AMD EPYC).", "The learned potential PET-OMat, screening and relaxations of candidate slabs, 4 runs (at most 128 atoms): from 48 s (1 face) to 3.6 min (14 faces) on 16 vCPUs, summing to 6.7 min.", "r²SCAN+rVV10 single point, 30 runs: from 21 s (32 atoms, 6 k-points, cell with vacuum) to 9.7 min (96 atoms, 25 k-points, cell with vacuum) on 16 vCPUs, summing to 77 min.", "r²SCAN+rVV10 single point, 2 runs (8 atoms, 150 k-points): 17 to 21 s each on 4 vCPUs (AMD EPYC).", "r²SCAN+rVV10 relaxation in a fixed cell, 7 runs (cell with vacuum): from 64 s (32 atoms, 8 k-points, 6 steps) to 3.7 min (64 atoms, 6 k-points, 9 steps) on 16 vCPUs (AMD EPYC), summing to 16 min.", "r²SCAN+rVV10 single point with band energies, 3 runs (cell with vacuum): from 3.5 min (48 atoms, 15 k-points, bands at 22 k-points) to 3.8 min (64 atoms, 12 k-points, bands at 17 k-points) on 16 vCPUs (AMD EPYC), summing to 11 min.", "r²SCAN+rVV10 single point with band energies, 2 runs (8 atoms, bands at 1 k-point): 16 s (75 k-points) and 19 s (100 k-points) on 4 vCPUs (AMD EPYC).", "HSE06 single point with band energies, 2 runs (8 atoms, 75 k-points): 38 s (bands at 1 k-point) and 47 s (bands at 5 k-points) on 16 vCPUs (AMD EPYC).", "HSE06 single point, 2 runs: 2.2 min (8 atoms, 75 k-points) and 24 min (32 atoms, 6 k-points, cell with vacuum) on 16 vCPUs.", "HSE06 single point, 2 runs (48 atoms, 6 k-points, cell with vacuum): 43 to 51 min each on 32 vCPUs (AMD EPYC).", "Together these used 87 vCPU-hours.", "These runs were for 7 cuts of its faces together."]}}